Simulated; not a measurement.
{"formula": "SrMg2Au2", "space_group": "P4/mmm", "property": "Bader charges", "method": {"name": "r²SCAN, with Bader's analysis of the density", "program": "our DFT code", "known_error": "In our tests on over 100 crystals, our DFT code's and VASP's mean charges of an element differed by 0.01 e in the median, and by about 0.3 e at most, in perchlorates, where our DFT code's match a calculation with all the electrons."}, "notes": ["A Bader charge is not an oxidation state: in a salt it's usually smaller, and in an alloy it also counts how the atoms share the space.", "Our own script averages the atoms' charges, and gives any maximum of the density on a bond between two like atoms of a non-metal or metalloid to those atoms.", "Electrons between the atoms, as in an electride, count as an atom's unless the density has a maximum there.", "The values leave out spin–orbit coupling."], "caution": "The crystal's structure or ground state is in some doubt; see the notes after the results.", "structure": {"cell": {"a": 4.318, "c": 6.361}, "sites": [["Sr", "1a", 0, 0, 0], ["Mg", "2e", 0, 0.5, 0.5], ["Au", "2h", 0.5, 0.5, 0.2202]], "relaxed_in": "r²SCAN", "starting_structure": "a calculated one from the Alexandria database"}, "values": {"mean_charges_e": {"Sr": 1.42, "Mg": 1.31, "Au": -2.02}, "mean_basin_volumes_Å3": {"Sr": 19.8, "Mg": 9.8, "Au": 39.6}}, "ground_state": {"method": "r²SCAN", "program": "our DFT code", "energy_above_hull_meV_per_atom": 59, "magnetic_order": "none"}, "notes_on_the_results": {"notes": ["The remaining notes are on the crystal's structure and ground state.", "The crystal lies 59 meV per atom above another structure of this formula, one from OQMD in space group I4/mmm.", "Spin–orbit coupling takes the ground state's density of states at the Fermi level from 0.52 to 0.41 per eV per atom."]}, "run_times": {"this_property": ["Our DFT code, r²SCAN single point with Bader charges (5 atoms, 720 k-points): 18 s on 4 vCPUs (Intel Xeon)."]}}